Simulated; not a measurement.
{"title": "On amorphous HfO₂ with 6.7 F per nm², one Hf atom takes 3 I in exchange for the surface's halide", "sort": "ligand exchange", "process": "A model of a step in thermal atomic layer etching. Materials and reagents are varied systematically, so this pair needn't be a known or workable etch.", "surface": "amorphous HfO₂ with 6.7 F per nm². The reacting atom is one of the top Hf atoms, chosen for its bonds to F. As prepared it has 5 F and 1 O as neighbours, of which 1 F is terminal. But the starting surface here is a rebuilt form that a search found, 0.21 eV below the prepared one in r²SCAN+rVV10, in which the Hf atom has 5 F and 1 O as neighbours. An O and an F beside that atom have traded sites.", "notation": "Each energy is that of its equation's right side less the left, so it's negative where energy is released. What isn't in square brackets is a gas.", "series": [{"series": "On fluorides and fluorinated surfaces, a metal atom takes 3 I in exchange for the surface's halide", "what_changes": "the surface", "here": "amorphous HfO₂ with 6.7 F per nm²"}, {"series": "On surfaces of HfO₂ that end in a halide, a metal atom takes 3 I in exchange for the surface's halide", "what_changes": "the face or the site", "here": "amorphous HfO₂ with 6.7 F per nm²"}, {"series": "On amorphous HfO₂ with 6.7 F per nm², one Hf atom takes 3 of an anionic ligand in exchange for the surface's halide", "what_changes": "the ligand", "here": "I"}, {"series": "On amorphous HfO₂ with 6.7 F per nm², one Hf atom takes one I after another", "what_changes": "their number", "here": 3}], "method": {"slab": "The slab was cut from a glass that the learned potential PET-MAD-S 1.6 quenched from the melt, and that r²SCAN+rVV10 relaxed to zero stress. Its lower part is held, and carries three split water molecules. That potential placed the water, and annealed the slab, and r²SCAN+rVV10 then chose among several forms. The top's F atoms took the places of the hydroxyls from four split water molecules. For this record DFT relaxed all but the 49 held atoms of the slab's 97 (Hf₂₈H₆O₅₅F₈), in a periodic cell of 11.05 by 10.82 Å at 92° (1.19 nm²) that is 32.5 Å high.", "dft": "Plane-wave PAW DFT in our DFT code, with a cutoff of 570 eV (around which the plane waves fade out), the Γ point alone, Gaussian smearing of 0.02 eV and a dipole correction. Each gas is one molecule in a box, at the same cutoff. Structures were converged on r²SCAN+rVV10's own forces, to 0.03 eV/Å unless a doubt says otherwise, by our optimiser, in which a learned potential only chooses the next point. Each energy is then a single point with a search for lower electronic states, magnetic ones included. The values in HSE06-D3(BJ), rev-vdW-DF2, RPBE and ωB97M-V are such single points on r²SCAN+rVV10's structures, and not those methods' own minima or saddles. RPBE has no dispersion term, so can put a state that dispersion binds, as it does a large adsorbed molecule, far too high.", "search": "Each changed surface was searched with the potential PET-MAD-S 1.6, learned from r²SCAN without spin, with D3(BJ) added, in 432 to 528 relaxations from random starts, short hot dynamics, ligands placed anew and hops of anions. Only forms in which every ligand is whole and bonded to the reacting atom, and no other metal atom has moved by over 1.6 Å, were counted. Those counts include a deeper search, from new starts and with more moves of anions, for the surface with 2 I on its Hf atom and 2 F fewer, the surface with 3 I on its Hf atom and 3 F fewer and the surface without its Hf atom and 4 F. The vacancy was also searched without the limit on moves, which gained 0.1 eV at most. More starts were then made from these states' forms and their relatives' (with other ligands, or more or fewer, on this slab or a like one), and most were first relaxed and ranked with a second learned potential. Such a start led DFT to the given form of [the starting surface], [the surface with 2 I on its Hf atom and 2 F fewer] and [the surface with 3 I on its Hf atom and 3 F fewer]. This record's counts and times leave out that ranking, and the starts that weren't kept. Molecules' shapes and spins were searched with the learned potential OrbMol-v2. DFT relaxed the lowest one or few of each, and its own lowest is given. A lower form may exist."}, "known_errors": ["This sort missed our check against the temperatures at which chlorosilanes and TiCl₄ begin to etch fluoride powders, which tests only an order. Over 17 cases, the energy of an atom's whole removal from one flat face in r²SCAN+rVV10 put 28 of 38 like pairs (74%) in the measured order, where the mark was 75% and chance gives 50%. Those cases rest on seven slabs, and no other ligand or sort of surface was tested.", "A search with twice the effort and another seed led DFT to a form of one of the changed surfaces over 0.1 eV lower in 11 of 46 repeated cases (by up to 1.33 eV). Those repeats were made without any deeper search. On halides, slabs with 1.5 to 2.1 times the atoms changed 12 cases' energies by 0.076 eV on average (2.1% of their mean size), and by at most 0.22. VASP, on the same structures and where it found the same total moments, changed 26 cases' energies by 0.035 eV on average (1.3% of their mean size), and by at most 0.18. A finer k-mesh changed 24 cases' energies by 0.007 eV on average (0.2% of their mean size), and by at most 0.08.", "With two or more ligands on the atom, one search alone can miss a far lower form. ", "Molecules and crystals passed our check of the changes between like cases, against measured or tabulated enthalpies, which include the vibrations that these energies lack. r²SCAN+rVV10's mean errors, with their shares of the enthalpies' mean size, were 0.17 eV (5%) for 19 sublimations of halides, 0.10 eV (9%) for 13 gaseous dimers and adducts, 0.31 eV (33%) for 9 gas reactions that each exchange two to four F for Cl (half of it from InF₃ alone) and 0.33 eV (35%) for 4 reactions that form gaseous acetylacetonates. In the first two groups its values mostly lie above the enthalpies. On r²SCAN+rVV10's structures the four shares were 4, 8, 50 and 52% in HSE06-D3(BJ); 11, 10, 39 and 46% in rev-vdW-DF2; 43, 42, 41 and 53% in RPBE; 4, 5, 35 and 24% in ωB97M-V.", "Energies are electronic ones, extrapolated to no smearing, with no zero-point, thermal or entropy terms and no spin–orbit coupling. They hold for this slab and coverage, and the slab's size wasn't varied for this case.", "These are differences between minima. No barrier was calculated, nor any decomposition of the ligands, and each gas is the one written molecule, though some would condense or form larger ones."], "doubts": ["This is one patch of 1.2 nm² of one glass, whose sites differ from each other and from other patches'."], "values": [{"quantity": "energy to take up the last ligand from its acid", "definition": "[the surface with 2 I on its Hf atom and 2 F fewer] + HI → [the surface with 3 I on its Hf atom and 3 F fewer] + HF", "eV": {"r²SCAN+rVV10": 0.4, "HSE06-D3(BJ)": 0.17, "rev-vdW-DF2": 0.42, "RPBE": 0.48, "ωB97M-V": 0.37}, "agreement": "The 4 methods with dispersion agree on the sign, and span 0.25 eV, or 62% of r²SCAN+rVV10's value. RPBE, without dispersion, has the same sign as r²SCAN+rVV10."}, {"quantity": "energy for the atom to leave with its ligands", "definition": "[the surface with 3 I on its Hf atom and 3 F fewer] → [the surface without its Hf atom and 4 F] + HfFI₃", "eV": {"r²SCAN+rVV10": 4.43, "HSE06-D3(BJ)": 4.71, "rev-vdW-DF2": 3.65, "RPBE": 1.78, "ωB97M-V": 4.69}, "agreement": "The 4 methods with dispersion agree on the sign, and span 1.06 eV, or 24% of r²SCAN+rVV10's value. RPBE, without dispersion, has the same sign as r²SCAN+rVV10."}, {"quantity": "energy for the atom to leave as its plain halide", "definition": "[the starting surface] → [the surface without its Hf atom and 4 F] + HfF₄", "eV": {"r²SCAN+rVV10": 4.53, "HSE06-D3(BJ)": 4.27, "rev-vdW-DF2": 3.63, "RPBE": 1.97, "ωB97M-V": 4.66}, "agreement": "The 4 methods with dispersion agree on the sign, and span 1.03 eV, or 23% of r²SCAN+rVV10's value. RPBE, without dispersion, has the same sign as r²SCAN+rVV10."}, {"quantity": "energy of the whole removal from this site", "definition": "[the starting surface] + 3 HI → [the surface without its Hf atom and 4 F] + HfFI₃ + 3 HF", "eV": {"r²SCAN+rVV10": 5.5, "HSE06-D3(BJ)": 4.92, "rev-vdW-DF2": 4.72, "RPBE": 3.07, "ωB97M-V": 5.68}, "agreement": "The 4 methods with dispersion agree on the sign, and span 0.96 eV, or 17% of r²SCAN+rVV10's value. RPBE, without dispersion, has the same sign as r²SCAN+rVV10."}, {"quantity": "energy to take up the last ligand from another reagent", "definition": "[the surface with 2 I on its Hf atom and 2 F fewer] + SiI₄ → [the surface with 3 I on its Hf atom and 3 F fewer] + SiFI₃", "eV": {"r²SCAN+rVV10": -0.17, "HSE06-D3(BJ)": -0.2, "rev-vdW-DF2": -0.08, "RPBE": -0.01, "ωB97M-V": -0.2}, "agreement": "The 4 methods with dispersion agree on the sign, and span 0.12 eV, or 71% of r²SCAN+rVV10's value."}, {"quantity": "energy of the whole removal from this site by that reagent", "definition": "[the starting surface] + 3 SiI₄ → [the surface without its Hf atom and 4 F] + HfFI₃ + 3 SiFI₃", "eV": {"r²SCAN+rVV10": 3.79, "HSE06-D3(BJ)": 3.8, "rev-vdW-DF2": 3.22, "RPBE": 1.62, "ωB97M-V": 3.95}, "agreement": "The 4 methods with dispersion agree on the sign, and span 0.73 eV, or 19% of r²SCAN+rVV10's value. RPBE, without dispersion, has the same sign as r²SCAN+rVV10."}], "notes": ["In the search for the surface with 2 I on its Hf atom and 2 F fewer, the learned potential met a form 0.18 eV below the given one, in which a ligand was no longer bonded to the reacting atom, and which DFT didn't calculate. That form was passed over, so the state may be metastable.", "In the search for the surface with 3 I on its Hf atom and 3 F fewer, the learned potential met a form 0.27 eV below the given one, in which a ligand was no longer bonded to the reacting atom, and which DFT didn't calculate. That form was passed over, so the state may be metastable.", "Around the vacancy, 1 of the surface's own O has changed site. That state's energy includes this, on which the methods can differ much."], "states": {"about": "All of these are r²SCAN+rVV10's, unless a key names another method. An atom's number is its place in the cell, and a bonded neighbour is any atom within about 1.3 times the sum of the covalent radii. A slab's gap and edges are those of the whole thin slab at its k-points, surface states and underside included, so they aren't the material's own. Where a molecule has no bound empty level, its LUMO is a state of its box. The dipole is the whole cell's, and is positive where its positive end is on top. Numbers differ from state to state. Positions are those of the reacting atom, its ligands and their bonded neighbours, or of the atoms around a vacancy, with the vacuum along +z.", "each": [{"state": "the starting surface", "formula": "Hf₂₈H₆O₅₅F₈", "other_starts_relaxed_by_dft_lie_higher_by_eV": [0.21], "bonded_neighbours_Å": {"Hf55": "F97 1.88, F72 2.07, F94 2.12, F96 2.16, F95 2.20, O81 1.94"}, "bonds_that_tie_it_to_the_surface_Å": {"Hf55": [1.94, 2.07, 2.12, 2.16, 2.2]}, "bader_charges_e": {"Hf55": 2.83}, "gap_eV": {"r²SCAN+rVV10": 4.42, "HSE06-D3(BJ)": 5.53}, "band_edges_from_the_vacuum_eV": {"r²SCAN+rVV10": {"highest_filled": -7.47, "lowest_empty": -3.05}, "HSE06-D3(BJ)": {"highest_filled": -8.19, "lowest_empty": -2.66}}, "dipole_e_Å": -0.63, "positions_Å": "Hf55 4.42 5.08 17.03; F72 5.22 3.18 17.17; O81 6.02 6.02 16.47; F94 3.00 6.65 17.15; F95 2.74 3.65 16.98; F96 3.51 5.46 15.11; F97 4.49 5.29 18.90"}, {"state": "the surface with 2 I on its Hf atom and 2 F fewer", "formula": "Hf₂₈H₆O₅₅I₂F₆", "other_starts_relaxed_by_dft_lie_higher_by_eV": [0.28, 0.28, 0.34, 0.35], "bonded_neighbours_Å": {"Hf55": "F95 1.89, F72 2.02, F94 2.14, O81 1.90, I96 2.92, I97 3.21"}, "bonds_that_tie_it_to_the_surface_Å": {"Hf55": [1.9, 2.02, 2.14]}, "ligands'_bonds_to_metal_atoms_Å": ["I: I96–Hf55 2.92, I96–Hf84 2.95", "I: I97–Hf55 3.21, I97–Hf74 3.24, I97–Hf79 2.97"], "rise_from_its_starting_place_Å": 0.31, "bader_charges_e": {"Hf55": 2.67, "I96": -0.56, "I97": -0.59, "sum over the ligands": -1.16}, "gap_eV": {"r²SCAN+rVV10": 4.47, "HSE06-D3(BJ)": 5.45}, "dipole_e_Å": -0.59}, {"state": "the surface with 3 I on its Hf atom and 3 F fewer", "formula": "Hf₂₈H₆O₅₅I₃F₅", "other_starts_relaxed_by_dft_lie_higher_by_eV": [0.38, 0.38, 0.42, 0.44], "bonded_neighbours_Å": {"Hf55": "O81 1.89, F72 2.01, F94 2.13, I97 2.72, I95 2.91, I96 3.23"}, "bonds_that_tie_it_to_the_surface_Å": {"Hf55": [1.89, 2.01, 2.13]}, "ligands'_bonds_to_metal_atoms_Å": ["I: I95–Hf55 2.91, I95–Hf84 2.95", "I: I96–Hf55 3.23, I96–Hf74 3.22, I96–Hf79 2.96", "I: I97–Hf55 2.72"], "rise_from_its_starting_place_Å": 0.35, "bader_charges_e": {"Hf55": 2.51, "I95": -0.57, "I96": -0.59, "I97": -0.55, "sum over the ligands": -1.71}, "gap_eV": {"r²SCAN+rVV10": 3.98, "HSE06-D3(BJ)": 4.76}, "band_edges_from_the_vacuum_eV": {"r²SCAN+rVV10": {"highest_filled": -7.06, "lowest_empty": -3.09}, "HSE06-D3(BJ)": {"highest_filled": -7.46, "lowest_empty": -2.7}}, "dipole_e_Å": -0.61, "positions_Å": "Hf55 4.80 5.24 17.38; F72 5.49 3.42 16.88; Hf74 4.74 1.53 15.94; Hf79 1.83 3.18 15.09; O81 6.20 6.25 16.63; Hf84 1.88 6.96 15.44; F94 3.62 5.60 15.65; I95 2.84 7.23 18.22; I96 2.62 2.92 17.94; I97 5.68 5.06 19.95"}, {"state": "HI", "formula": "HI", "bonded_neighbours_Å": {"H1": "I2 1.61"}, "bader_charges_e": {"H1": -0.06, "I2": 0.06}}, {"state": "HF", "formula": "HF", "bonded_neighbours_Å": {"H1": "F2 0.92"}, "bader_charges_e": {"H1": 0.72, "F2": -0.72}}, {"state": "the surface without its Hf atom and 4 F", "formula": "Hf₂₇H₆O₅₅F₄", "other_starts_relaxed_by_dft_lie_higher_by_eV": [0.21, 0.35, 0.42], "bonded_neighbours_Å": {"F92": "Hf82 1.91", "Hf82": "F92 1.91, O81 1.96, O67 1.99, O76 2.11, O54 2.18", "Hf77": "O23 2.00, O51 2.01, O73 2.07, O76 2.15, O53 2.24, O64 2.26", "Hf72": "O23 1.98, O57 1.99, O51 2.07, O65 2.08, F80 2.23, F75 2.34", "Hf70": "F69 1.89, O55 2.01, O78 2.05, O60 2.07, O66 2.11", "Hf24": "O44 2.00, O64 2.01, O25 2.02, O51 2.08, O10 2.11, O79 2.23", "O79": "Hf48 1.99, Hf38 2.20, Hf24 2.23", "Hf38": "O34 1.99, O29 2.05, O10 2.09, O55 2.13, O79 2.20, O83 2.29, O44 2.34"}, "gap_eV": {"r²SCAN+rVV10": 4.35, "HSE06-D3(BJ)": 5.45}, "dipole_e_Å": -0.44, "positions_Å": "Hf24 4.00 3.95 12.77; Hf38 6.21 5.76 11.69; Hf70 7.59 6.55 15.21; Hf72 4.60 1.57 15.97; Hf77 2.01 3.12 15.26; O79 4.14 6.14 12.36; Hf82 1.89 7.03 15.51; F92 3.17 6.84 16.91"}, {"state": "HfFI₃", "formula": "HfI₃F", "bonded_neighbours_Å": {"Hf1": "F2 1.86, I4 2.67, I3 2.67, I5 2.67"}, "bader_charges_e": {"Hf1": 2.22, "F2": -0.67, "I3": -0.52, "I4": -0.52, "I5": -0.52}, "homo_lumo_gap_eV": {"r²SCAN+rVV10": 4.15, "HSE06-D3(BJ)": 4.79}, "positions_Å": "Hf1 8.84 8.14 8.92; F2 9.76 9.72 9.28; I3 9.36 7.44 6.39; I4 9.71 6.26 10.61; I5 6.23 8.58 9.26"}, {"state": "HfF₄", "formula": "HfF₄", "bonded_neighbours_Å": {"Hf1": "F5 1.89, F2 1.89, F4 1.89, F3 1.89"}, "bader_charges_e": {"Hf1": 2.78, "F5": -0.69}}, {"state": "SiI₄", "formula": "SiI₄", "bonded_neighbours_Å": {"Si1": "I5 2.44, I3 2.44, I2 2.44, I4 2.44"}, "bader_charges_e": {"Si1": 2.04, "I5": -0.51}}, {"state": "SiFI₃", "formula": "SiI₃F", "bonded_neighbours_Å": {"Si1": "F2 1.58, I5 2.42, I3 2.42, I4 2.42"}, "bader_charges_e": {"Si1": 2.5, "F2": -0.87, "I5": -0.54}}]}, "run_times": ["r²SCAN+rVV10 relaxation in our DFT code, with the learned potential PET-MAD choosing the steps, 22 runs (92 to 97 atoms): 44 to 288 s each on 16 vCPUs (AMD EPYC, AMD EPYC 9755, Intel Xeon).", "r²SCAN+rVV10 single point in our DFT code, with a search for lower electronic states, 22 runs (92 to 97 atoms): 86 to 397 s each on 16 vCPUs (AMD EPYC, AMD EPYC 9755, Intel Xeon).", "search for low forms with the learned potential PET-MAD and D3(BJ), 8 runs (92 to 97 atoms): 848 to 3,118 s each on 16 vCPUs (AMD EPYC, Intel Xeon).", "search for low forms with the learned potential PET-MAD and D3(BJ), 2 runs (92 to 97 atoms): 1,340 to 1,864 s each on 32 vCPUs (AMD EPYC, Intel Xeon).", "rev-vdW-DF2 single point in our DFT code, with a search for lower electronic states, 5 runs (92 to 97 atoms): 72 to 159 s each on 16 vCPUs (AMD EPYC, AMD EPYC 9755, Intel Xeon 6975P-C).", "RPBE single point in our DFT code, with a search for lower electronic states, 5 runs (92 to 97 atoms): 41 to 106 s each on 16 vCPUs (AMD EPYC, AMD EPYC 9755, Intel Xeon 6975P-C).", "HSE06-D3(BJ) single point in our DFT code, with a search for lower electronic states, 3 runs (97 atoms): 20 to 33 s each on one H100.", "ωB97M-V single point in our DFT code, with a search for lower electronic states, 3 runs (97 atoms): 52 to 64 s each on one H100.", "search for a molecule's low forms with the learned potential OrbMol-v2, 6 runs (2 to 5 atoms): 9 to 16 s each on 8 vCPUs (AMD EPYC, Intel Xeon).", "r²SCAN+rVV10 relaxation of a molecule in our DFT code, with the learned potential OrbMol-v2 choosing the steps, 6 runs (2 to 5 atoms): 12 to 31 s each on 16 vCPUs (AMD EPYC).", "r²SCAN+rVV10 single point of a molecule in our DFT code, with a search for lower electronic states, 6 runs (2 to 5 atoms): 32 to 91 s each on 8 vCPUs (AMD EPYC).", "rev-vdW-DF2 single point of a molecule in our DFT code, with a search for lower electronic states, 6 runs (2 to 5 atoms): 18 to 58 s each on 8 vCPUs (AMD EPYC).", "RPBE single point of a molecule in our DFT code, with a search for lower electronic states, 6 runs (2 to 5 atoms): 9 to 35 s each on 8 vCPUs (AMD EPYC).", "HSE06-D3(BJ) single point of a molecule in our DFT code, with a search for lower electronic states, 2 runs (2 atoms): 19 to 23 s each on 8 vCPUs (AMD EPYC).", "ωB97M-V single point of a molecule in our DFT code, with a search for lower electronic states, 2 runs (2 atoms): 66 to 90 s each on 8 vCPUs (AMD EPYC).", "HSE06-D3(BJ) single point in our DFT code, with a search for lower electronic states (92 atoms): 20 s on one H200.", "ωB97M-V single point in our DFT code, with a search for lower electronic states (92 atoms): 46 s on one H200.", "HSE06-D3(BJ) single point of a molecule in our DFT code, with a search for lower electronic states, 4 runs (5 atoms): 11 to 17 s each on one H200.", "ωB97M-V single point of a molecule in our DFT code, with a search for lower electronic states, 3 runs (5 atoms): 17 to 20 s each on one H200.", "ωB97M-V single point of a molecule in our DFT code, with a search for lower electronic states (5 atoms): 17 s on one H100.", "HSE06-D3(BJ) single point in our DFT code, with a search for lower electronic states (92 atoms): 822 s on 16 vCPUs (AMD EPYC 9755).", "ωB97M-V single point in our DFT code, with a search for lower electronic states (92 atoms): 2,588 s on 16 vCPUs (AMD EPYC)."]}